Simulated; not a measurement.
{"formula": "La2Te5O13", "space_group": "P-1", "property": "relaxed structure and formation energy", "method": {"name": "r²SCAN+rVV10", "program": "our DFT code", "known_error": "On layered crystals in our tests, it missed measured formation enthalpies by 0.08 eV per atom and volumes by 1.9% on average. Its competing phases and elements may have used any of our builds. Put on one zero, their energies agreed within 0.13 meV per atom in nine of ten, but about one magnetic run in fifty ended in another state."}, "notes": ["A learned potential took the relaxation's first steps, and DFT finished it. No distortion of lower symmetry was looked for, except any that an order of spins or orbitals brings, so the crystal may be unstable against one.", "The values with spin–orbit coupling rest on a further run, with no atom moved. All the others leave it out. In our tests on six compounds, our DFT code and VASP differed by 0.01 eV per atom on average in the coupling's effect on the formation energy.", "The hull is built from a list of measured and predicted phases of these elements, in the same method. Most of those were relaxed by a learned potential and then loosely by DFT, which in a few left the potential's cell as it was.", "A label such as La1 counts that element's sites, in the structure's order.", "The formation energy is relative to double hcp La, trigonal Te and O₂ molecules.", "Our list of phases has no other structure of this formula, so none was compared.", "The gap in r²SCAN+rVV10 is typically 20 to 30% too narrow, by our tests."], "structure": {"cell": {"a": 7.285, "b": 8.778, "c": 10.681, "alpha": 89.38, "beta": 86.69, "gamma": 74.93}, "sites": [["La", "2i", 0.0129, 0.2574, 0.2591], ["La", "2i", 0.4472, 0.4778, 0.3206], ["Te", "2i", 0.1127, 0.3489, 0.6091], ["Te", "2i", 0.1412, 0.7992, 0.1327], ["Te", "2i", 0.2959, 0.3789, 0.9798], ["Te", "2i", 0.2879, 0.8862, 0.474], ["Te", "2i", 0.4179, 0.9056, 0.8054], ["O", "2i", 0.0283, 0.0083, 0.1755], ["O", "2i", 0.0774, 0.3319, 0.0504], ["O", "2i", 0.0572, 0.2808, 0.7794], ["O", "2i", 0.0692, 0.823, 0.527], ["O", "2i", 0.1176, 0.4897, 0.394], ["O", "2i", 0.2316, 0.4895, 0.679], ["O", "2i", 0.3069, 0.7561, 0.264], ["O", "2i", 0.3096, 0.7353, 0.7941], ["O", "2i", 0.3347, 0.5072, 0.1093], ["O", "2i", 0.3305, 0.9814, 0.629], ["O", "2i", 0.35, 0.2072, 0.2719], ["O", "2i", 0.4592, 0.6861, 0.4927], ["O", "2i", 0.4799, 0.1886, 0.017]], "relaxed_in": "r²SCAN+rVV10", "before_relaxation": {"source": "a guess, made by putting other elements into another crystal's structure, and relaxing or resizing it with learned potentials", "space_group": "P-1", "cell": {"a": 7.311, "b": 8.899, "c": 10.894, "alpha": 89.38, "beta": 87.37, "gamma": 75.22}, "sites": [["La", "2i", 0.0056, 0.2623, 0.2642], ["La", "2i", 0.444, 0.4784, 0.3231], ["Te", "2i", 0.1132, 0.3471, 0.6125], ["Te", "2i", 0.1426, 0.8033, 0.1413], ["Te", "2i", 0.2796, 0.387, 0.9891], ["Te", "2i", 0.2908, 0.8814, 0.4756], ["Te", "2i", 0.4295, 0.8975, 0.8015], ["O", "2i", 0.0403, 0.0098, 0.1869], ["O", "2i", 0.0604, 0.3419, 0.0599], ["O", "2i", 0.0633, 0.273, 0.7794], ["O", "2i", 0.0704, 0.8187, 0.5243], ["O", "2i", 0.1124, 0.4907, 0.3907], ["O", "2i", 0.2368, 0.4838, 0.6826], ["O", "2i", 0.3074, 0.7531, 0.2713], ["O", "2i", 0.3156, 0.7315, 0.7903], ["O", "2i", 0.3279, 0.5115, 0.1161], ["O", "2i", 0.3306, 0.9753, 0.6294], ["O", "2i", 0.3438, 0.2152, 0.2777], ["O", "2i", 0.4598, 0.6825, 0.4951], ["O", "2i", 0.4624, 0.1976, 0.0263]]}}, "values": {"formation_energy_eV_per_atom": -1.884, "energy_above_hull_meV_per_atom": 15, "cohesive_energy_eV_per_atom": 4.78, "band_gap_eV": 3.56, "gap_is_direct": false, "least_direct_gap_eV": 3.59, "density_g_per_cm3": 5.67, "volume_Å3_per_atom": 16.46, "magnetic_order": "none", "formation_energy_with_spin_orbit_eV_per_atom": -1.871, "band_gap_with_spin_orbit_eV": 3.51, "least_direct_gap_with_spin_orbit_eV": 3.54, "dimensions_of_bonding": 2, "is_polar": false, "nearest_neighbours_Å": {"Te–O": 1.86, "La–O": 2.34}, "neighbours": {"La1": "7 O at 2.34 to 2.80 Å [distorted LaO₇ pentagonal bipyramid]", "La2": "8 O at 2.43 to 2.71 Å", "Te1, Te2 and Te4": "3 O at 1.86 to 1.96 Å [TeO₃ trigonal pyramid]", "Te3": "3 O (1 at 1.86, 1 at 1.87 and 1 at 1.91 Å) [TeO₃ trigonal pyramid]", "Te5": "4 O (2 at 1.87, 1 at 2.07 and 1 at 2.16 Å)", "O1, O2, O4, O7 and O9": "1 Te at 1.86 to 1.88 Å and 1 La at 2.34 to 2.47 Å", "O3 and O10": "2 Te at 1.94 to 2.07 Å (137° apart)", "O5 and O11": "1 Te at 1.87 to 1.90 Å and 2 La (1 at 2.39 to 2.46 and 1 at 2.71 to 2.80 Å)", "O6, O8 and O12": "1 Te at 1.87 to 1.89 Å and 2 La at 2.43 to 2.63 Å", "O13": "2 Te at 1.91 and 2.16 Å (130° apart)"}, "shortest_distances_of_other_pairs_Å": {"La–La": 4.0}, "lowest_mixture_of_other_formulas": [{"formula": "La2Te4O11", "space_group": "C2/c", "share_of_atoms": 0.85, "formation_energy_eV_per_atom": -2.036, "structure_is_from": "the Materials Project"}, {"formula": "TeO2", "space_group": "P4_32_12", "share_of_atoms": 0.15, "formation_energy_eV_per_atom": -1.121, "structure_is_from": "the Materials Project"}], "energy_above_that_mixture_meV_per_atom": 15}, "notes_on_the_results": {"notes": ["Through its 7 O, La1 shares edges with 2 La and 1 Te, and corners with 5 Te. Through its 8 O, La2 shares edges with 3 La and 1 Te, and corners with 6 Te. Through its 3 to 4 O, each Te shares an edge with 0 to 1 La, and corners with 2 to 3 La and 1 to 2 Te (Te–O–Te 130 to 137°).", "The strongest bonds, judged by their lengths, form layers, and the shortest contact between those is O–O at 2.95 Å.", "The relaxed crystal is itself among the listed phases, one built by analogy with a form of Dy₂Te₅O₁₃.", "No moments survive from a start with parallel spins.", "The band gap is indirect, from a point near k = (0.35, −0.02, 0.23) to a point near k = (0.42, 0.2, −0.1). At their nearest, the two edges' k-points lie 0.25 Å⁻¹ apart. The least direct gap lies at a point near k = (0.47, 0.08, −0.04). Here k is in the reciprocal axes of the conventional cell."]}, "run_times": {"relaxation_and_ground_state": ["The learned potential PET-MAD, first guess at the structure, which DFT may not use (40 atoms): 20 s on 4 vCPUs (AMD EPYC).", "Our DFT code, r²SCAN+rVV10 single point, 2 runs (40 atoms): 7 s (12 k-points) and 19 s (18 k-points, spin-polarised) on 16 vCPUs (AMD EPYC).", "Our DFT code, r²SCAN+rVV10 relaxation, 2 runs (40 atoms): 25 s (60 k-points, 2 steps) and 53 s (18 k-points, 13 steps) on 16 vCPUs (AMD EPYC).", "Our DFT code, r²SCAN+rVV10 single point with band energies, 3 runs (40 atoms, 18 k-points): from 35 s (bands at 54 k-points) to 47 s (bands at 66 k-points) on 16 vCPUs (AMD EPYC), summing to 2.0 min.", "Our DFT code, r²SCAN+rVV10+SOC single point with band energies (40 atoms, 12 k-points, bands at 14 k-points): 47 s on 16 vCPUs (AMD EPYC).", "Together these used 74 vCPU-minutes."]}}